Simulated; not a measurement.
{"formula": "Sr2Rh3PtAs4", "space_group": "P-4m2", "property": "plasma frequency and Fermi velocity", "method": {"name": "r²SCAN", "program": "The DFT code and BoltzTraP2 26.3.1", "known_error": "In our tests on 28 metals, its plasma frequencies missed the measured ones by 13% in the median and were mostly too high, most of all in the magnets Fe and FeSn, at 1.7 and 2.6 times the measured."}, "notes": ["BoltzTraP2 interpolated the bands from 276 irreducible k-points. The sums over the Fermi surface are at 300 K, without spin–orbit coupling. The plasma frequency is Drude's, unscreened. All electrons are taken to have one mean free path λ, which isn't calculated. Correlations that make electrons heavier are left out."], "structure": {"cell": {"a": 4.413, "c": 9.801}, "sites": [["Sr", "2g", 0, 0.5, 0.2568], ["Rh", "1a", 0, 0, 0], ["Rh", "2g", 0, 0.5, 0.6139], ["Pt", "1b", 0.5, 0.5, 0], ["As", "1c", 0.5, 0.5, 0.5], ["As", "1d", 0, 0, 0.5], ["As", "2g", 0, 0.5, 0.8684]], "relaxed_in": "r²SCAN", "starting_structure": "a calculated one from the Alexandria database"}, "values": {"plasma_frequency_eV": 4.09, "rms_fermi_velocity_1e5_m_per_s": 4.57, "resistivity_times_mean_free_path_1e-16_ohm_m2": 14.3, "lowest_plasma_frequency_eV": 2.52, "highest_plasma_frequency_eV": 4.68, "resistivity_times_mean_free_path_along_best_axis_1e-16_ohm_m2": 10.7, "resistivity_times_mean_free_path_along_worst_axis_1e-16_ohm_m2": 42.3}, "ground_state": {"method": "r²SCAN", "program": "dft", "energy_above_hull_meV_per_atom": 76, "magnetic_order": "none"}, "notes_on_the_results": {"notes": ["The plasma frequency is 4.68 eV in the ab plane and 2.52 along c, with a root mean square of 4.09. On their own k-mesh, these sums have 0.58 states per eV and atom at the Fermi level.", "The resistivity times λ is 10.7 × 10⁻¹⁶ Ω m² in the ab plane and 42.3 along c, with a harmonic mean of 14.3."]}, "run_times": {"this_property": ["r²SCAN single point with band energies (10 atoms, 256 k-points, bands at 50 k-points): 25 s on 4 vCPUs (AMD EPYC).", "r²SCAN single point with band energies, 4 runs (10 atoms, 256 k-points): from 18 s (bands at 126 k-points) to 33 s (bands at 320 k-points) on 16 vCPUs (AMD EPYC), summing to 1.8 min.", "BoltzTraP2, band interpolation and Boltzmann transport, 3 runs (10 atoms, 7 bands): from 4 s (50 irreducible k-points) to 5 s (276 irreducible k-points) on 4 vCPUs (AMD EPYC), summing to 13 s.", "Together these used 32 vCPU-minutes."]}}